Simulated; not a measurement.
{"formula": "Nd(IO3)3", "space_group": "P2_1/c", "property": "point defect", "of": {"defect": "Cl on O's site", "site": ["O", "4e", 0.3338, 0.5892, 0.8829]}, "method": {"name": "r²SCAN supercell at one k-point, searched from several starting structures in PBEsol, corrected for its size, and set against HSE06's band edges", "program": "VASP 6.6.1, with our DFT code for the band edges and the permittivity, and pydefect 0.10.1 for the correction"}, "notes": ["The remaining notes are on the crystal's structure and ground state.", "Nd is calculated as trivalent, with its 4f electrons held in the core, so their moment and levels are left out. Its PAW file is pslibrary's, regenerated with an added f projector that was set by agreement with VASP.", "The gap in r²SCAN is usually too narrow, but the 4f levels that are left out, above all Pr's and Tb's, can really lie inside a wide gap, and make the real one narrower still.", "The ground state's values with spin–orbit coupling are our DFT code's without it, plus the changes that VASP finds in r²SCAN, since our DFT code can't add it with our PAW files that hold 4f electrons in the core."], "caution": "Some of these results are doubtful; see the notes after them.", "values": {"host_band_gap_eV": 4.91, "stable_charges": [1, -1], "further_charges_may_be_stable": true, "transition_levels": [{"charges": "+1/-1", "above_valence_band_eV": 2.55, "below_conduction_band_eV": 2.36}], "formation_energy_with_fermi_level_at_valence_band_top_eV": {"+1": 0.06, "0": 2.69, "-1": 5.15}, "formation_energy_with_fermi_level_in_mid_gap_eV": 2.51, "growth_for_these_energies": {"chemical_potentials_from_elements_at_0_K_eV": {"Cl": -1.2, "O": -0.09}, "in_equilibrium_with": ["Cl₂ gas at 1000 K and 1 bar", "I₂ gas at 1000 K and 1 bar", "solid Nd₃IO₈ (structure by analogy)"]}, "capture_of_a_carrier": {"charge_before": -1, "captures": "hole", "zero_phonon_line_eV": 2.46, "relaxation_energy_eV": 1.12, "mean_phonon_energy_meV": null, "huang_rhys_factor": null, "classical_barrier_to_nonradiative_capture_eV": null, "emission_peak_if_radiative_eV": 1.33, "emission_width_at_300_K_eV": 0.63}}, "structure": {"cell": {"a": 8.866, "b": 5.947, "c": 16.839, "beta": 114.56}, "sites": [["Nd", "4e", 0.1396, 0.2313, 0.0996], ["I", "4e", 0.0703, 0.1863, 0.3507], ["I", "4e", 0.3591, 0.6393, 0.5225], ["I", "4e", 0.4168, 0.5916, 0.801], ["O", "4e", 0.0609, 0.0528, 0.703], ["O", "4e", 0.0931, 0.0894, 0.458], ["O", "4e", 0.0952, 0.609, 0.67], ["O", "4e", 0.1349, 0.5975, 0.4911], ["O", "4e", 0.3338, 0.5892, 0.8829], ["O", "4e", 0.3428, 0.1834, 0.2548], ["O", "4e", 0.3595, 0.0859, 0.9471], ["O", "4e", 0.3702, 0.5003, 0.1329], ["O", "4e", 0.4028, 0.0304, 0.1194]], "relaxed_in": "r²SCAN", "starting_structure": "a calculated one from the Materials Project"}, "ground_state": {"method": "r²SCAN", "program": "our DFT code", "energy_above_hull_meV_per_atom": 0, "magnetic_order_without_4f_moments": "none"}, "notes_on_the_results": {"notes": ["Charges from +1 to −1 were calculated, in a supercell of 104 atoms whose images lie 10.7 Å apart. There, at one mean-value k-point, away from Γ, VASP relaxed 13 defect structures with PBEsol, and then, with r²SCAN, the best at each charge that the defect held. A relaxation stops, often at its first step in the second functional, once it is predicted to gain under 4 meV more in the first or 8 meV in the second, and that gain is counted. One that runs out of steps may have up to 50 meV left. The size correction (after Kumagai and Oba) uses a static permittivity of 8.8 to 15.2 by axis. Of three sites it is on the one that is lowest at a charge of +1, by 0.57 and 0.81 eV in PBEsol. Its other charges were started only there, and on another site its levels may differ. Of the nine sites that O has, only three were calculated.", "Aligned by the mean electrostatic potential, HSE06's valence-band top lies 0.66 eV below r²SCAN's, and its conduction-band bottom 0.35 eV above r²SCAN's, whose gap is 3.90 eV with the supercell's settings. These values leave out spin–orbit coupling, which narrows the ground state's gap by 0.09 eV. The 4f electrons of Nd are held in the core, so any band edge, level or trapping that they would bring is left out. Unless it is said below, a deep level stays put while those edges move, so its depth changes by that edge's shift.", "The level (+1/−1) takes more than one electron at once, but there the charge 0 lies 0.09 eV higher, so near that a negative U isn't shown.", "At a charge of +1, it has 3 I at 2.52 to 2.95 Å and 1 O at 2.97 Å, where O had 3 I at 1.81 to 2.78 Å and 1 O at 2.73 Å, and one I atom has moved 0.7 Å away from the defect's site. At a charge of −1, it has 5 I at 2.86 to 3.40 Å, 7 O at 2.92 to 3.09 Å and 1 Nd at 3.12 Å, where O had 3 I at 1.81 to 2.78 Å and 2 O at 3.09 to 3.12 Å, and lies 1.6 Å off the site.", "By these energies the crystal can't form from I₂ and O₂ at 1000 K and 1 bar (−1.06 eV for I and −1.10 eV for O), so the growth that needs the least of those gases is taken, whether or not it is the best. The competing phases have Nd only as trivalent, so a real phase with another valence could raise the defect's least cost.", "At a charge of −1 the defect can capture a hole from the valence-band top, which frees 2.46 eV. The atoms then rearrange, by 15.3 amu^½ Å in mass-weighted distance, and give 1.12 eV to phonons, so the emission peaks at 1.33 eV. Of that relaxation, 0.24 eV is the correction for the cell's size, mostly for the ions' polarisation beyond it. The motion and its forces are only those within the cell. An atom moves by 1.5 Å or more, so that distance is too long if a like site lies nearer. By the forces that set off that motion, the phonons' mean energy is 43 meV, and so the Huang–Rhys factor is 26. That makes the band 0.52 eV wide at half its height in the cold, and 0.63 eV at 300 K. The two states' parabolas cross 0.39 eV up, which is the classical barrier to capture without light. Any error in HSE06's gap passes into these energies. This capture is at the level (0/−1), 2.46 eV above the valence-band top and 2.45 eV below the conduction-band bottom. That isn't among the levels above, since the state at a charge of 0 misses being stable by 0.09 eV where it comes nearest. In that state, with one unpaired electron and 48% of the atoms' spin on one I, it has 3 I at 2.75 to 2.82 Å and 7 O at 3.08 to 3.29 Å, where O had 3 I at 1.81 to 2.78 Å and 7 O at 2.73 to 3.26 Å, and lies 0.3 Å off the site, and one I atom has moved 0.7 Å away from the defect's site. One pair of parabolas doesn't describe so long a move, so the phonons' energy, the Huang–Rhys factor and the barrier can't be trusted. The hole is taken from its band's edge, though by this method it first traps itself in this crystal, by 0.54 eV, which would lower the zero-phonon line by as much. In our tests in GaN, this method's emission peaks were 0.15 to 0.9 eV too low.", "Only the nearest neighbours are listed, so longer bonds may be left out. HSE06 often makes so wide a gap too narrow, by a few tenths of an eV or, in the widest, by over 2 eV, so levels may lie further from one edge or both than is given, and one just inside the true gap may be missed. The edges' error also passes into the formation energies of charged states, and of those with a shallow or localised carrier."], "on_the_method": {"known_error": "Twenty donors' levels were 0.15 eV from measured ones on average, but the seven deeper than 0.1 eV were 0.4 off and the worst 1.4; formation energies were 0.5 eV off for Schottky and Frenkel pairs, nearly all in halides, and a like calculation of neutral oxygen vacancies was 0.8 eV off."}}, "run_times": {"this_property": ["Our DFT code, r²SCAN single point (52 atoms, 12 k-points): 10 s on 16 vCPUs (AMD EPYC).", "Our DFT code, HSE06 single point with band energies (52 atoms, 8 k-points, bands at 2 k-points): 5.0 min on 32 vCPUs (Intel Xeon).", "Our DFT code, r²SCAN single point with band energies (52 atoms, 30 k-points, bands at 4 k-points): 18 s on 16 vCPUs (Intel Xeon).", "Our DFT code, r²SCAN DFPT Γ-point phonons, permittivity and Born charges with their ground state (52 atoms, 12 k-points, 48-point k-mesh for the field's response in a reduced basis): 86 min on 16 vCPUs (AMD EPYC).", "pydefect, finite-size charge corrections, 13 runs: 2 to 4 s each on 4 vCPUs, summing to 35 s.", "Its runs, timed or not, include those on the perfect crystal, and any on an element, but not those behind its hull of competing phases."]}}